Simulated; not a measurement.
{"formula": "Hf3Mn7Fe2", "space_group": "R-3m", "property": "orbital make-up of the electronic states", "method": {"name": "r²SCAN, with Löwdin's projections of the states", "program": "our DFT code", "known_error": "In our tests on 61 crystals, our DFT code and VASP agreed within 0.05 eV on a centre and 1 point on a share nine times in ten, but another choice of orbitals often changes a share by 10 to 60% of itself, and typically moves a centre by 0.1 eV, or by 0.3 for an early metal's d and 0.7 for a metal's p."}, "notes": ["Our DFT code projects the states on free atoms' orbitals, made orthogonal by Löwdin's method, and our own script averages over energy, so counts and shares are approximate.", "A shell's centre is the mean energy of the middle 80% of its filled states, over all its element's atoms, and its marks are the means around their 10% and 90% points. Its count includes its share of the bonds, so a formally empty shell has one too.", "Energies are from the Fermi level, and states are counted down to −12 eV, or −17 for Hf 5d. A shell may have gaps between its marks, so its centre is a mean and needn't be a level. Weight in a distant band can pull a mark far out, and the centre too.", "Densities of states are of both spins, and are converged to about 5%, except beside narrow peaks and in dips. Those at the Fermi level are averaged over about 0.1 eV, so beside a steep edge they take in its tail.", "The rest of the states lies in shells that aren't named, such as most elements' outer s, or in no orbital, as between the atoms. Most metals' empty p shells aren't projected on, so their neighbours' counts and shares take in part of that weight.", "These states are calculated without spin–orbit coupling, which would split Hf 5d.", "The remaining notes are on the crystal's structure and ground state.", "r²SCAN puts the magnetic metals Cr, Fe and Co too low in energy beside many of their compounds, so one that has been made can seem unstable, most of all where that element is among its competing phases.", "A non-collinear magnetic order, of which none was calculated, may be lower.", "r²SCAN can give a metal moments that are too large, or that the real one lacks, and can choose the wrong order.", "r²SCAN's large moments on Mn made several metals' volumes over 5% too large in our tests."], "caution": "The crystal's structure or ground state is in some doubt; see the notes after the results.", "values": {"filled_shells": {"Hf 5d": {"electrons_per_atom": 3.2, "centre_eV": -2.08, "lower_mark_eV": -4.4, "upper_mark_eV": -0.4}, "Mn 3d": {"electrons_per_atom": 5.7, "centre_eV": -2.65, "lower_mark_eV": -4.2, "upper_mark_eV": -0.8}, "Fe 3d": {"electrons_per_atom": 6.9, "centre_eV": -2.1, "lower_mark_eV": -4.0, "upper_mark_eV": -0.6}}, "states_at_the_fermi_level_per_eV_per_atom": 0.7, "mean_states_per_eV_per_atom_in_ranges_from_the_fermi_level": {"−1.5 to 0 eV": 1.15, "−0.3 to 0 eV": 0.82, "0 to 0.3 eV": 0.7, "0 to 1.5 eV": 1.01}, "shares_at_the_fermi_level_percent": {"Mn 3d": 46, "Hf 5d": 25, "Fe 3d": 14, "the rest": 15}, "states_at_the_fermi_level_per_eV_per_atom_of_its_element": {"Hf 5d": 0.71, "Mn 3d": 0.55, "Fe 3d": 0.6}}, "structure": {"cell": {"a": 5.02, "c": 24.386}, "sites": [["Hf", "3a", 0, 0, 0], ["Hf", "6c", 0, 0, 0.1427], ["Mn", "3b", 0, 0, 0.5], ["Mn", "18h", 0.1647, 0.8353, 0.2525], ["Fe", "6c", 0, 0, 0.334]], "relaxed_in": "r²SCAN", "starting_structure": "a calculated one from the Alexandria database"}, "ground_state": {"method": "r²SCAN", "program": "our DFT code", "energy_above_hull_meV_per_atom": 128, "magnetic_order": "antiferromagnetic", "kind_of_order_is_decided_in_this_method": false}, "notes_on_the_results": {"notes": ["Within 1.5 eV of the Fermi level the density of states, per eV and atom and averaged over about 0.1 eV, is highest (1.47) at −1.05 eV. Within 1.5 eV of the Fermi level it is lowest (0.66) at +0.10 eV.", "The remaining notes are on the crystal's structure and ground state.", "The magnetic order is undecided, since the lowest states are too close to rank with confidence.", "In its magnetic order, a distortion strains the crystal by up to 2.4% and shifts atoms by up to 0.07 Å, which is averaged out in the structure that is given."]}, "run_times": {"this_property": ["Our DFT code, r²SCAN single point with density of states (24 atoms, 192 k-points, 900-point k-mesh for the density of states, spin-polarised): 12 min on 16 vCPUs (AMD EPYC)."]}}